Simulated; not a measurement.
{"formula": "Fe6Ge5", "space_group": "C2/m", "property": "dilute substitutional solute", "of": {"solute": "Ta"}, "method": {"name": "r²SCAN supercell, relaxed in a fixed cell and corrected for its strain", "program": "dft", "known_error": "In pure non-magnetic metals, plain r²SCAN missed 22 measured heats of solution by 0.13 eV on average and up to 0.5, 32 changes of volume by 0.6 Å³ and up to 3.8, with transition metals' the worst, and 18 bindings with a vacancy by 0.07 eV and up to 0.2, and all three heats at saturation were 0.3 to 0.7 eV too high; no compound was checked; no magnet was checked in this functional."}, "notes": ["An element's sites are numbered in the order in which the structure lists them.", "The remaining notes are on the crystal's structure and ground state.", "r²SCAN puts the magnetic metals Cr, Fe and Co too low in energy beside many of their compounds, so one that has been made can seem unstable, most of all where that element is among its competing phases.", "r²SCAN can give a metal moments that are too large, or that the real one lacks, and can choose the wrong order."], "structure": {"cell": {"a": 9.848, "b": 7.941, "c": 7.772, "beta": 107.58}, "sites": [["Fe", "4e", 0.25, 0.25, 0], ["Fe", "4g", 0, 0.2514, 0], ["Fe", "4i", 0.0634, 0, 0.7728], ["Fe", "4i", 0.387, 0, 0.52], ["Fe", "8j", 0.1988, 0.247, 0.3231], ["Ge", "4i", 0.1386, 0, 0.5018], ["Ge", "4i", 0.151, 0, 0.1108], ["Ge", "4i", 0.346, 0, 0.8849], ["Ge", "8j", 0.0603, 0.3024, 0.7123]], "relaxed_in": "r²SCAN", "starting_structure": "a calculated one from the Materials Project"}, "values": {"replaces": "Fe", "site": ["Fe", "8j", 0.1988, 0.247, 0.3231], "heat_of_solution_from_its_element_eV": -0.4, "chemical_potential_of_the_replaced_atom_for_that_heat_from_its_element_eV": -0.1, "heat_of_solution_at_saturation_eV": 0.33, "change_of_volume_Å3_per_solute_atom": 9.8}, "ground_state": {"method": "r²SCAN", "program": "dft", "energy_above_hull_meV_per_atom": 103, "magnetic_order": "ferromagnetic"}, "notes_on_the_results": {"notes": ["One atom of Ta took the place of one of Fe or Ge in a ferromagnetic supercell of 88 atoms that repeats every 10.5 Å, and the atoms were relaxed in the fixed cell. Each of nine unlike sites was calculated.", "Its heat of solution on Fe5 is −0.40 eV, counted from bcc Ta (space group Im-3m), so dissolving it gives off heat. By these energies the host lies above a mixture of other phases, and so can't grow in equilibrium. The conditions that those would set stand in for its growth, with a chemical potential, counted from the element at 0 K, of −0.10 eV for Fe. The heat would be −0.08 eV on Fe3, 0.02 eV on Ge1, 0.03 eV on Ge2, 0.16 eV on Ge3, 0.21 eV on Fe4, 0.41 eV on Fe2, 0.54 eV on Fe1 and 0.67 eV on Ge4. At saturation the heat on Fe5 is 0.33 eV, with chemical potentials, counted from the elements at 0 K, of −0.72 eV for Ta and −0.10 eV for Fe, in equilibrium with elemental Ge, solid Fe₃Ge from the Materials Project and solid TaFeGe from the Materials Project. The higher the heat at saturation, the less dissolves. The host lies 103 meV per atom above its competing phases of other formulas, and is taken as level with them for the chemical potentials, which is a convention: setting them by the host and some of those phases could move a heat by many times that much.", "With the Ta on Fe5, relaxing moves the nearest atoms: 6 Ge by 0.08 Å outwards on average; 5 Fe by 0.07 Å outwards on average. The Ta ends 0.04 Å off the site, and as nearest neighbours has 6 Ge at 2.59 to 2.71 Å and 5 Fe at 2.70 to 2.81 Å. By the cell's stress and the host's bulk modulus, each atom of Ta would swell the crystal by 9.8 Å³, or 74% of a mean atom's volume. For the fixed cell's strain, 0.02 eV has been taken off its energy there. For a large misfit, larger cells changed the heats by up to 0.2 eV in our three tests, and may change them by more. The Ta has next to no moment. It changes the crystal's net moment by −2.59 μB.", "On Fe3 the Ta would change the volume by +10.4 Å³, has next to no moment, and has 7 Ge at 2.59 to 2.68 Å and 4 Fe at 2.84 Å. On Ge1 it would change the volume by +3.8 Å³, has a moment of 0.35 μB against the host's, and has 7 Fe at 2.50 to 2.79 Å and 3 Ge at 2.70 to 2.90 Å. On Ge2 it would change the volume by +3.1 Å³, has a moment of 0.36 μB against the host's, and has 9 Fe at 2.56 to 2.83 Å and 5 Ge at 2.82 to 3.14 Å. On Ge3 it would change the volume by +2.2 Å³, has a moment of 0.40 μB against the host's, and has 8 Fe at 2.55 to 2.76 Å and 5 Ge at 2.85 to 3.14 Å.", "No site between the atoms was calculated. Each cell was relaxed again after the Ta had been pushed 0.3 Å off its place, so that no symmetry could hold it. That gained no more than 0.02 eV. A lower form may still have been missed. Zero-point motion and the entropy of vibrations are left out."]}, "run_times": {"this_property": ["Choice of a supercell: 2 s on 16 vCPUs (AMD EPYC).", "r²SCAN single point (22 atoms, 480 k-points, spin-polarised): 5.1 min on 16 vCPUs (AMD EPYC).", "r²SCAN single point, 29 runs (spin-polarised): from 2.3 min (88 atoms, 18 k-points) to 24 min (88 atoms, 120 k-points) on 16 vCPUs (AMD EPYC), summing to 3.4 h.", "r²SCAN relaxation in a fixed cell, 27 runs (88 atoms, 18 k-points, spin-polarised): from 3.3 min (5 steps) to 13 min (6 steps) on 16 vCPUs, summing to 3.0 h.", "Together these used 103 vCPU-hours.", "Its runs, timed or not, include those on the perfect crystal, but not any shared ones behind its elements' energies and its competing phases."]}}